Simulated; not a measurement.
{"material": "Cu₂WS₄ on MoTe₂", "family": "stacked monolayers of unlike semiconductors", "design": {"first": "MoTe2", "second": "Cu2WS4"}, "what": "The band offsets of one monolayer on another. The barrier for an electron is the second sheet's conduction edge less the first's, and for a hole the first's valence edge less the second's. Where a sheet's two faces are of different elements, the one named last faces the other sheet. A polar sheet's free structure may be given either way up. No sheet's stability was tested. Structures are Cartesian, in Å.", "method": "Each free sheet is relaxed in r²SCAN+rVV10 within its structure type, after a rough relaxation in PBEsol. Its band edges against the vacuum are HSE06's, with r²SCAN's shift by spin–orbit coupling. A slightly strained common cell, relaxed in r²SCAN+rVV10, adds the dipole that joining makes. It stands for a twisted or incommensurate stack, on which the spacing and binding depend. The sheets' mixing of states and screening of each other are left out, as are excitons, and an alloy is one ordered cell. All is in VASP, without spin polarisation.", "check_against_measurements": {"summary": "No barrier for electrons was scored against a measurement in this family. Five between dichalcogenides of Mo, W or Pt were missed by 0.07 eV on average (Baranowski 2017, Li 2021, Catanzaro 2023, Zhao 2024, Zhang 2025). The one that was found for another sheet, from MoS₂ into BN, is converted from two measurements for holes that disagree (Xing 2020, Huberich 2026), and the calculation is 1.3 eV under their mean. The barrier for holes failed its check, mostly through doubtful measurements that it missed by up to 2.8 eV, as from WSe₂ into SnS₂ (Zribi 2019). It was 0.4 to 0.5 eV too small into BN from three dichalcogenides (Ulstrup 2019, Sushko 2020, Magorrian 2022), and 0.4 too large from MoSe₂ into PbI₂ (Xiao 2020). From WS₂ into GaS it is 0.97 eV, against 0.58 for stoichiometric GaS and 0.92 for a sulphur-poor film (Lu 2021). The least change below is a guess from those misses. No binding energy was checked.", "properties": {"barrier for electrons": {"bar": "unchecked", "least_change_taken_as_resolved": "0.6 eV"}}, "failed": {"barrier for holes": "an error in a change of 1.12 eV, against a bar of 0.35 and 1.07 for predicting no change, mostly through three doubtful measurements among nine"}}, "caution": "Some of these results are doubtful; see the notes after them.", "first": {"name": "MoTe2", "formula": "MoTe2", "structure_type": "trigonal prisms, like MoS₂", "edges_against_the_facing_vacuum_eV": {"r2SCAN": {"valence": -5.036, "conduction": -3.867}, "HSE06": {"valence": -5.216, "conduction": -3.713}, "HSE06_with_spin_orbit_shift": {"valence": -5.084, "conduction": -3.716}}, "edges_in_this_cell's_zone": ["K", "K"], "gap_eV": 1.367, "least_direct_gap_eV": 1.367, "vacuum_rise_from_far_to_facing_side_eV": 0.0, "before_relaxing": {"symbols": ["Te", "Mo", "Te"], "cell": [[3.5894, 0.0, 0.0], [-1.7947, 3.108512, 0.0], [0.0, 0.0, 17.58497]], "positions": [[0.0, 2.072341, 7.0], [0.0, 0.0, 8.792485], [0.0, 2.072341, 10.58497]]}, "relaxed": {"symbols": ["Te", "Mo", "Te"], "cell": [[3.542262, 0.0, 0.0], [-1.771131, 3.067689, 0.0], [0.0, 0.0, 17.591053]], "positions": [[-0.0, 2.045126, 7.0], [-0.0, 0.0, 8.795526], [-0.0, 2.045126, 10.591053]]}}, "second": {"name": "Cu2WS4", "formula": "Cu2WS4", "structure_type": "tetrahedra that share edges", "edges_against_the_facing_vacuum_eV": {"r2SCAN": {"valence": -5.864, "conduction": -4.085}, "HSE06": {"valence": -6.38, "conduction": -3.859}, "HSE06_with_spin_orbit_shift": {"valence": -6.376, "conduction": -3.891}}, "edges_in_this_cell's_zone": ["0.82 Å⁻¹ from Γ", "0.06 Å⁻¹ from Γ"], "gap_eV": 2.485, "least_direct_gap_eV": 2.894, "vacuum_rise_from_far_to_facing_side_eV": 0.0, "before_relaxing": {"symbols": ["Cu", "S", "S", "W", "S", "S", "Cu"], "cell": [[5.444, 0.0, 0.0], [0.0, 5.444, 0.0], [0.0, 0.0, 16.394408]], "positions": [[2.722, 0.0, 8.197204], [1.296216, 1.296216, 7.0], [4.147784, 1.296216, 9.394408], [0.0, 0.0, 8.197204], [1.296216, 4.147784, 9.394408], [4.147784, 4.147784, 7.0], [0.0, 2.722, 8.197204]]}, "relaxed": {"symbols": ["Cu", "S", "S", "W", "S", "S", "Cu"], "cell": [[5.394878, 0.0, 0.0], [0.0, 5.394878, 0.0], [0.0, 0.0, 16.58232]], "positions": [[2.697439, 0.0, 8.29116], [1.288428, 1.288428, 7.0], [4.10645, 1.288428, 9.58232], [0.0, 0.0, 8.29116], [1.288428, 4.10645, 9.58232], [4.10645, 4.10645, 7.0], [0.0, 2.697439, 8.29116]]}}, "alignment": "type II, with electrons in Cu₂WS₄ and holes in MoTe₂, 1.28 eV apart", "barriers_from_first_into_second_eV": {"electron": -0.085, "hole": 1.203}, "stack": {"principal_strains": [[0.0077, 0.0025], [-0.0024, -0.0075]], "spacing_A": 3.457, "rigid_binding_meV_per_A2": 14.69, "rise_of_second_sheet_by_the_dipole_eV": 0.09, "before_relaxing": {"symbols": ["Te", "Mo", "Te", "Te", "Mo", "Te", "Te", "Mo", "Te", "Te", "Mo", "Te", "Te", "Mo", "Te", "Te", "Mo", "Te", "Te", "Mo", "Te", "Te", "Mo", "Te", "Te", "Mo", "Te", "Te", "Mo", "Te", "Te", "Mo", "Te", "Te", "Mo", "Te", "Te", "Mo", "Te", "Te", "Mo", "Te", "Te", "Mo", "Te", "Te", "Mo", "Te", "Te", "Mo", "Te", "Te", "Mo", "Te", "Te", "Mo", "Te", "Te", "Mo", "Te", "Te", "Mo", "Te", "Cu", "S", "S", "W", "S", "S", "Cu", "Cu", "S", "S", "W", "S", "S", "Cu", "Cu", "S", "S", "W", "S", "S", "Cu", "Cu", "S", "S", "W", "S", "S", "Cu", "Cu", "S", "S", "W", "S", "S", "Cu", "Cu", "S", "S", "W", "S", "S", "Cu", "Cu", "S", "S", "W", "S", "S", "Cu", "Cu", "S", "S", "W", "S", "S", "Cu"], "cell": [[10.708581, 0.0, 0.0], [-5.35429, 21.526732, 0.0], [0.0, 0.0, 23.665373]], "positions": [[7.139054, 2.050165, 7.0], [8.923818, 3.075247, 8.795526], [7.139054, 2.050165, 10.591053], [0.0, 20.50165, 7.0], [7.139054, 0.0, 8.795526], [0.0, 20.50165, 10.591053], [5.354291, 5.125412, 7.0], [7.139054, 6.150495, 8.795526], [5.354291, 5.125412, 10.591053], [3.569527, 2.050165, 7.0], [5.354291, 3.075247, 8.795526], [3.569527, 2.050165, 10.591053], [-3.569527, 20.50165, 7.0], [3.569527, 0.0, 8.795526], [-3.569527, 20.50165, 10.591053], [5.354291, 11.275907, 7.0], [7.139054, 12.30099, 8.795526], [5.354291, 11.275907, 10.591053], [3.569527, 8.20066, 7.0], [5.354291, 9.225742, 8.795526], [3.569527, 8.20066, 10.591053], [1.784764, 5.125412, 7.0], [3.569527, 6.150495, 8.795526], [1.784764, 5.125412, 10.591053], [0.0, 2.050165, 7.0], [1.784764, 3.075247, 8.795526], [0.0, 2.050165, 10.591053], [3.569527, 20.50165, 7.0], [0.0, 0.0, 8.795526], [3.569527, 20.50165, 10.591053], [3.569527, 14.351155, 7.0], [5.354291, 15.376237, 8.795526], [3.569527, 14.351155, 10.591053], [1.784764, 11.275907, 7.0], [3.569527, 12.30099, 8.795526], [1.784764, 11.275907, 10.591053], [0.0, 8.20066, 7.0], [1.784764, 9.225742, 8.795526], [0.0, 8.20066, 10.591053], [8.923818, 5.125412, 7.0], [0.0, 6.150495, 8.795526], [8.923818, 5.125412, 10.591053], [1.784764, 17.426402, 7.0], [3.569527, 18.451485, 8.795526], [1.784764, 17.426402, 10.591053], [0.0, 14.351155, 7.0], [1.784764, 15.376237, 8.795526], [0.0, 14.351155, 10.591053], [-1.784763, 11.275907, 7.0], [0.0, 12.30099, 8.795526], [-1.784763, 11.275907, 10.591053], [7.139054, 8.20066, 7.0], [-1.784763, 9.225742, 8.795526], [7.139054, 8.20066, 10.591053], [-1.784763, 17.426402, 7.0], [0.0, 18.451485, 8.795526], [-1.784763, 17.426402, 10.591053], [-3.569527, 14.351155, 7.0], [-1.784763, 15.376237, 8.795526], [-3.569527, 14.351155, 10.591053], [5.354291, 17.426402, 7.0], [-3.569527, 18.451485, 8.795526], [5.354291, 17.426402, 10.591053], [2.987146, 16.315049, 15.374213], [4.385556, 15.029772, 16.665373], [1.588735, 15.029772, 14.083053], [5.664291, 16.315049, 15.374213], [4.385556, 12.218643, 14.083053], [1.588735, 12.218643, 16.665373], [5.664291, 13.624208, 15.374213], [2.987145, 10.933366, 15.374213], [4.385556, 9.648089, 16.665373], [1.588735, 9.648089, 14.083053], [5.664291, 10.933366, 15.374213], [4.385556, 6.83696, 14.083053], [1.588735, 6.83696, 16.665373], [5.664291, 8.242525, 15.374213], [2.987145, 5.551683, 15.374213], [4.385556, 4.266406, 16.665373], [1.588735, 4.266406, 14.083053], [5.664291, 5.551683, 15.374213], [4.385556, 1.455277, 14.083053], [1.588735, 1.455277, 16.665373], [5.664291, 2.860842, 15.374213], [2.987145, 0.17, 15.374213], [-0.968734, 20.411455, 16.665373], [-3.765556, 20.411455, 14.083053], [5.664291, 0.17, 15.374213], [-0.968734, 17.600326, 14.083053], [-3.765556, 17.600326, 16.665373], [0.31, 19.005891, 15.374213], [-2.367145, 16.315049, 15.374213], [-0.968734, 15.029772, 16.665373], [6.943026, 15.029772, 14.083053], [0.31, 16.315049, 15.374213], [-0.968735, 12.218643, 14.083053], [6.943026, 12.218643, 16.665373], [0.31, 13.624208, 15.374213], [-2.367145, 10.933366, 15.374213], [-0.968735, 9.648089, 16.665373], [6.943025, 9.648089, 14.083053], [0.31, 10.933366, 15.374213], [-0.968735, 6.83696, 14.083053], [6.943025, 6.83696, 16.665373], [0.31, 8.242525, 15.374213], [8.341436, 5.551683, 15.374213], [9.739847, 4.266406, 16.665373], [6.943025, 4.266406, 14.083053], [0.31, 5.551683, 15.374213], [9.739846, 1.455277, 14.083053], [6.943025, 1.455277, 16.665373], [0.31, 2.860842, 15.374213], [8.341436, 0.17, 15.374213], [4.385556, 20.411455, 16.665373], [1.588735, 20.411455, 14.083053], [0.31, 0.17, 15.374213], [4.385556, 17.600326, 14.083053], [1.588735, 17.600326, 16.665373], [5.664291, 19.005891, 15.374213]]}, "relaxed": {"symbols": ["Te", "Mo", "Te", "Te", "Mo", "Te", "Te", "Mo", "Te", "Te", "Mo", "Te", "Te", "Mo", "Te", "Te", "Mo", "Te", "Te", "Mo", "Te", "Te", "Mo", "Te", "Te", "Mo", "Te", "Te", "Mo", "Te", "Te", "Mo", "Te", "Te", "Mo", "Te", "Te", "Mo", "Te", "Te", "Mo", "Te", "Te", "Mo", "Te", "Te", "Mo", "Te", "Te", "Mo", "Te", "Te", "Mo", "Te", "Te", "Mo", "Te", "Te", "Mo", "Te", "Te", "Mo", "Te", "Cu", "S", "S", "W", "S", "S", "Cu", "Cu", "S", "S", "W", "S", "S", "Cu", "Cu", "S", "S", "W", "S", "S", "Cu", "Cu", "S", "S", "W", "S", "S", "Cu", "Cu", "S", "S", "W", "S", "S", "Cu", "Cu", "S", "S", "W", "S", "S", "Cu", "Cu", "S", "S", "W", "S", "S", "Cu", "Cu", "S", "S", "W", "S", "S", "Cu"], "cell": [[10.708581, 0.0, 0.0], [-5.35429, 21.526732, 0.0], [0.0, 0.0, 23.641497]], "positions": [[7.140368, 2.049002, 7.009633], [8.924072, 3.073133, 8.798671], [7.138767, 2.04804, 10.595565], [0.003892, 20.5014, 7.007176], [7.139441, -0.003351, 8.80284], [-0.006235, 20.502247, 10.591054], [5.356515, 5.125807, 7.006636], [7.140445, 6.144679, 8.797125], [5.35205, 5.12615, 10.589531], [3.572441, 2.053352, 7.003766], [5.357016, 3.074328, 8.797509], [3.56234, 2.055503, 10.574141], [-3.568445, 20.504733, 7.0], [3.573777, -3e-05, 8.788655], [-3.566599, 20.503714, 10.560359], [5.353191, 11.274977, 7.005288], [7.140263, 12.29366, 8.787445], [5.35942, 11.272423, 10.583425], [3.570229, 8.203768, 7.006182], [5.356537, 9.222655, 8.794959], [3.568514, 8.206374, 10.584892], [1.785735, 5.129874, 7.003413], [3.573423, 6.152304, 8.793152], [1.787572, 5.136286, 10.574277], [-0.001637, 2.052549, 7.00415], [1.784394, 3.078836, 8.787885], [0.008111, 2.055366, 10.578425], [3.568281, 20.501754, 7.009011], [-0.00078, 0.000782, 8.791335], [3.575841, 20.502748, 10.59275], [3.568913, 14.351776, 7.008575], [5.355241, 15.373246, 8.791583], [3.574302, 14.353114, 10.591585], [1.786105, 11.278134, 7.008122], [3.571876, 12.299941, 8.798757], [1.786255, 11.282806, 10.591565], [0.001435, 8.202465, 7.006516], [1.78476, 9.228566, 8.797171], [0.002188, 8.20487, 10.586062], [8.924911, 5.124778, 7.007228], [-0.000972, 6.151914, 8.79455], [8.927153, 5.125122, 10.589807], [1.786631, 17.426503, 7.010409], [3.57051, 18.44947, 8.800497], [1.785386, 17.427527, 10.598802], [0.003269, 14.351532, 7.00753], [1.78521, 15.375165, 8.802677], [-0.003566, 14.350863, 10.590216], [-1.781649, 11.274736, 7.004439], [0.00047, 12.299861, 8.797407], [-1.787915, 11.272814, 10.580138], [7.140035, 8.199433, 7.0063], [-1.783999, 9.221771, 8.79467], [7.138796, 8.193318, 10.584095], [-1.780514, 17.427444, 7.003439], [0.002184, 18.450101, 8.798676], [-1.793388, 17.425388, 10.571516], [7.140204, 14.351059, 7.00163], [-1.782263, 15.372298, 8.790039], [7.140116, 14.342236, 10.566132], [5.351922, 17.426821, 7.003438], [-3.569303, 18.449445, 8.782889], [5.363744, 17.424952, 10.576577], [2.98307, 16.318076, 15.33485], [4.376954, 15.023507, 16.639144], [1.592618, 15.030729, 14.034692], [5.660117, 16.317998, 15.354097], [4.38244, 12.217811, 14.036669], [1.595779, 12.222239, 16.636056], [5.656741, 13.621725, 15.333335], [2.9836, 10.936263, 15.332318], [4.378723, 9.643396, 16.635482], [1.58953, 9.642316, 14.035713], [5.662486, 10.93582, 15.348164], [4.387639, 6.829386, 14.031589], [1.594218, 6.841786, 16.635442], [5.657847, 8.239823, 15.330333], [2.985344, 5.555162, 15.333136], [4.379814, 4.262625, 16.635655], [1.590364, 4.253254, 14.052014], [5.666672, 5.549994, 15.346302], [4.38881, 1.449022, 14.040308], [1.593464, 1.462461, 16.639016], [5.659301, 2.857925, 15.332859], [2.986349, 0.175141, 15.336448], [-0.974014, 20.407473, 16.637146], [-3.762328, 20.40507, 14.06176], [5.669176, 0.167146, 15.349277], [-0.964273, 17.603467, 14.046019], [-3.760069, 17.608062, 16.640209], [0.30646, 19.004375, 15.335266], [-2.368184, 16.321499, 15.335783], [-0.974091, 15.026413, 16.635647], [6.94429, 15.0374, 14.049393], [0.314249, 16.314108, 15.347779], [-0.964245, 12.221261, 14.036878], [6.949651, 12.225966, 16.637008], [0.305591, 13.622452, 15.332449], [-2.368832, 10.938929, 15.33194], [-0.97562, 9.645949, 16.634477], [6.940056, 9.657405, 14.03275], [0.312116, 10.931913, 15.343671], [-0.968578, 6.832025, 14.032613], [6.949574, 6.844179, 16.635253], [0.303197, 8.238546, 15.331174], [8.339444, 5.555811, 15.331973], [-0.97809, 4.263766, 16.638116], [6.943172, 4.267188, 14.033603], [0.309582, 5.548088, 15.346975], [9.731658, 1.450835, 14.041215], [6.950264, 1.462468, 16.637672], [0.301274, 2.855527, 15.335191], [8.33841, 0.173384, 15.334787], [4.375338, 20.406626, 16.641497], [1.593841, 20.409457, 14.038679], [0.307066, 0.168265, 15.354069], [4.375727, 17.601663, 14.045949], [1.596875, 17.606193, 16.639394], [5.655608, 19.001831, 15.337571]]}}, "notes_on_the_results": {"warnings": ["One barrier is too near zero for this method to settle the type of alignment."]}, "run_times": ["r²SCAN+rVV10 relaxation of a free sheet in VASP, on 9×9 k-points (3 atoms): 271 s on 16 vCPUs (Intel Xeon).", "r²SCAN and HSE06 bands of a free sheet in VASP, on 18×18 k-points (3 atoms): 262 s on 16 vCPUs (Intel Xeon).", "r²SCAN bands of a free sheet with spin–orbit coupling in VASP, on 36×36 k-points (3 atoms): 440 s on 16 vCPUs (Intel Xeon).", "r²SCAN+rVV10 relaxation of a free sheet in VASP, on 6×6 k-points (7 atoms): 570 s on 16 vCPUs (AMD EPYC).", "r²SCAN and HSE06 bands of a free sheet in VASP, on 10×10 k-points (7 atoms): 1,432 s on 16 vCPUs (AMD EPYC).", "r²SCAN bands of a free sheet with spin–orbit coupling in VASP, on 20×20 k-points (7 atoms): 1,313 s on 16 vCPUs (Intel Xeon).", "r²SCAN+rVV10 search for the stack's spacing in VASP, on 2×1 k-points (119 atoms): 2,103 s on 60 vCPUs (Intel Xeon).", "r²SCAN+rVV10 relaxation of the stack in VASP, on 2×1 k-points (119 atoms): 2,220 s on 60 vCPUs (Intel Xeon).", "r²SCAN+rVV10 energy and dipole of the stack in VASP, on 2×1 k-points (119 atoms): 1,800 s on 60 vCPUs (AMD EPYC).", "r²SCAN+rVV10 energy and dipole of the stack's lower sheet in VASP, on 2×1 k-points (63 atoms): 727 s on 60 vCPUs (Intel Xeon).", "r²SCAN+rVV10 energy and dipole of the stack's upper sheet in VASP, on 2×1 k-points (56 atoms): 457 s on 60 vCPUs (Intel Xeon)."]}